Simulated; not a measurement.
{"material": "amorphous Ti₀.₉Zr₀.₁O₂ on Si", "family": "amorphous insulators on silicon, germanium and other cubic channels", "design": {"channel": "Si", "host": "Ti", "guest": "Zr", "share": 0.1, "nitrogen": 0}, "what": "one cell of amorphous Ti₀.₉Zr₀.₁O₂", "formula": "Ti31Zr3O68", "method": "Quenched from the melt with the learned potential PET-MAD, which also gave the vibrations, and relaxed with its cell in r²SCAN (our DFT code). The gap with vibrations is from one snapshot, so its difference from the gap at rest is noisy. A gap is at Γ. It passes over one filled level for every 20 anions, and up to as many empty ones that are spread over fewer than ten atoms. The number of empty levels that are passed over is 0 in r²SCAN, 0 in HSE06, and in dielectric-dependent PBE0 0 at rest and 2 in the snapshot. So those four gaps may not all end on the same level. With no empty level passed over in each, and the same filled ones, the gaps would be 3.07, 4.23, 4.62 and 4.09 eV. Our DFT code is version 0.2.0, and VASP is version 6.6.1, in our patched build r10. PET-MAD gives forces in two ways, as the gradient of its energy and by a quicker direct prediction, which needn't agree with it. This cell was quenched with the gradient, and the glasses in the method's own check against measurements with the direct forces. The optical permittivity is from r²SCAN in VASP.", "check_against_measurements": {"summary": "This method failed its check, against internal photoemission from one group on 12 channels and photoemission from seven groups on silicon. Between channels, a change in the insulator's conduction edge over the channel's valence edge was 0.68 eV off (root mean square), where 0.5 was allowed and predicting no change gives 0.70. A change of insulator was 0.69 eV off for electrons, against 0.64, and 0.87 for holes, against 0.92. Without silica, both were about twice as far off as predicting no change. Against internal photoemission, the conduction edges of insulators other than silica lay 0.5 eV too low on silicon, on average, and 0.5 eV too high on germanium. Barriers for holes were 0.7 eV too high on average, and Al₂O₃'s and HfO₂'s on silicon 0.9 to 2.3 eV too high. Nine of the alloy channels weren't compared, SiGe among them. The channel's gap, which the barrier for electrons subtracts, is unchecked, as are the density, the permittivity and the bonds.", "properties": {}}, "caveats": ["By our own rule, a cell is partly crystallised if its cations' strongest Bragg peak is over half a perfect crystal's. Glassy ones have 0.15 to 0.4 of it, and some lie between.", "The hybrid's gaps of these glasses can miss those of real films by about 2 eV either way. Silica's is 9.9 eV against a measured 8.9 (Afanas'ev and Stesmans, 2000)."], "quench_ps": 14.7, "partly_crystallised": false, "density_g_cm3": 3.587, "optical_permittivity_zz": 4.767, "gap_ev": {"r2scan": 3.073, "hse06": 4.231, "dielectric_dependent_pbe0": 4.619, "dielectric_dependent_pbe0_with_vibrations": 4.447}, "cations": {"Ti": {"anions_around": 5.226, "median_bond_angstrom": 1.9}, "Zr": {"anions_around": 7.333, "median_bond_angstrom": 2.175}}, "largest_force_left_ev_angstrom": 0.04, "structure_from_learned_potential": {"lattice_angstrom": [[10.992, 0.0, 0.0], [0.0, 10.992, 0.0], [0.0, 0.0, 10.992]], "sites_fractional": [["O", 0.6301, 0.7623, 0.1825], ["O", 0.3764, 0.635, 0.5567], ["O", 0.7024, 0.8956, 0.3769], ["O", 0.2429, 0.404, 0.3907], ["Ti", 0.7763, 0.717, 0.5297], ["Ti", 0.4196, 0.4671, 0.5721], ["O", 0.7836, 0.108, 0.5465], ["Ti", 0.7409, 0.4024, 0.0198], ["O", 0.4977, 0.5185, 0.1922], ["O", 0.9937, 0.5738, 0.2425], ["Ti", 0.2827, 0.7411, 0.1001], ["O", 0.0334, 0.9783, 0.4777], ["Zr", 0.1055, 0.3738, 0.5307], ["O", 0.3413, 0.9599, 0.8727], ["O", 0.3889, 0.6523, 0.011], ["Ti", 0.8426, 0.2817, 0.4482], ["Ti", 0.4486, 0.7851, 0.5059], ["Ti", 0.8296, 0.1909, 0.7001], ["O", 0.5334, 0.2811, 0.2067], ["Ti", 0.1068, 0.0931, 0.5735], ["O", 0.5492, 0.4547, 0.684], ["Zr", 0.0081, 0.0821, 0.8879], ["O", 0.9671, 0.2269, 0.5667], ["Ti", 0.8568, 0.494, 0.2663], ["O", 0.741, 0.7577, 0.923], ["O", 0.4961, 0.4755, 0.4211], ["O", 0.9784, 0.5947, 0.8899], ["O", 0.0914, 0.8518, 0.2579], ["O", 0.0126, 0.2332, 0.0288], ["O", 0.5896, 0.1577, 0.4285], ["O", 0.7057, 0.3687, 0.3666], ["O", 0.6765, 0.2529, 0.7639], ["O", 0.5968, 0.7108, 0.497], ["Ti", 0.7635, 0.726, 0.0794], ["O", 0.7197, 0.2273, 0.0403], ["O", 0.3219, 0.3879, 0.0304], ["O", 0.4064, 0.3001, 0.8068], ["O", 0.2451, 0.6289, 0.2241], ["O", 0.6207, 0.9457, 0.8396], ["O", 0.7613, 0.6059, 0.3611], ["Ti", 0.2412, 0.2995, 0.7942], ["Ti", 0.1475, 0.5238, 0.2929], ["Ti", 0.2286, 0.253, 0.3033], ["Ti", 0.0585, 0.7338, 0.8657], ["O", 0.1851, 0.2478, 0.6504], ["O", 0.7638, 0.5561, 0.1165], ["O", 0.2719, 0.0512, 0.543], ["Ti", 0.4743, 0.9587, 0.7742], ["O", 0.8043, 0.4388, 0.8641], ["Ti", 0.5748, 0.1612, 0.103], ["Ti", 0.4431, 0.4965, 0.0432], ["O", 0.4693, 0.9483, 0.4293], ["O", 0.7787, 0.3498, 0.5953], ["O", 0.1537, 0.746, 0.0026], ["O", 0.4502, 0.2928, 0.5502], ["O", 0.883, 0.0416, 0.0322], ["O", 0.2399, 0.1728, 0.1418], ["O", 0.8365, 0.0503, 0.7857], ["Ti", 0.7184, 0.4534, 0.7075], ["Ti", 0.4149, 0.0984, 0.4932], ["O", 0.3739, 0.1927, 0.358], ["O", 0.4864, 0.0951, 0.6678], ["O", 0.2061, 0.1773, 0.9013], ["Ti", 0.985, 0.4383, 0.8253], ["O", 0.7715, 0.5881, 0.6381], ["O", 0.1272, 0.2069, 0.417], ["O", 0.9951, 0.0782, 0.2226], ["O", 0.9495, 0.3939, 0.3948], ["Ti", 0.2991, 0.0313, 0.0164], ["Zr", 0.5809, 0.6152, 0.3169], ["O", 0.2116, 0.7849, 0.4943], ["O", 0.1388, 0.4, 0.886], ["O", 0.1449, 0.7009, 0.7266], ["O", 0.9262, 0.7521, 0.4739], ["O", 0.2602, 0.4633, 0.6361], ["O", 0.4537, 0.753, 0.3249], ["Ti", 0.5224, 0.2574, 0.7045], ["O", 0.9539, 0.863, 0.855], ["O", 0.0107, 0.4599, 0.6716], ["Ti", 0.7787, 0.8817, 0.8089], ["O", 0.0787, 0.0399, 0.7218], ["Ti", 0.5647, 0.8877, 0.281], ["O", 0.1118, 0.5661, 0.466], ["O", 0.4486, 0.1205, 0.0126], ["O", 0.766, 0.8283, 0.6558], ["O", 0.4521, 0.845, 0.6593], ["O", 0.1404, 0.3769, 0.1949], ["Ti", 0.723, 0.0604, 0.4053], ["Ti", 0.8933, 0.1776, 0.1333], ["Ti", 0.5498, 0.3127, 0.3673], ["Ti", 0.1781, 0.2981, 0.0496], ["O", 0.8862, 0.8152, 0.1282], ["Ti", 0.2041, 0.6429, 0.586], ["O", 0.337, 0.9023, 0.1165], ["O", 0.5877, 0.4371, 0.9775], ["O", 0.8561, 0.3602, 0.1551], ["O", 0.946, 0.2535, 0.8042], ["O", 0.6012, 0.0297, 0.2043], ["Ti", 0.0657, 0.832, 0.4203], ["O", 0.119, 0.9892, 0.0159], ["Ti", 0.0086, 0.9389, 0.1377], ["O", 0.8143, 0.167, 0.3159]]}, "structure_after_r2scan": {"lattice_angstrom": [[10.965, 0.032, -0.066], [0.032, 11.062, 0.062], [-0.066, 0.062, 10.86]], "sites_fractional": [["O", 0.6323, 0.7609, 0.189], ["O", 0.3851, 0.6308, 0.5562], ["O", 0.7245, 0.8957, 0.3944], ["O", 0.237, 0.406, 0.3949], ["Ti", 0.7685, 0.7403, 0.5113], ["Ti", 0.4221, 0.4636, 0.5753], ["O", 0.7847, 0.1132, 0.5461], ["Ti", 0.7395, 0.3981, 0.017], ["O", 0.4916, 0.5063, 0.1953], ["O", 0.987, 0.5748, 0.2401], ["Ti", 0.2911, 0.7407, 0.1066], ["O", 0.0382, 0.9739, 0.4786], ["Zr", 0.1007, 0.3756, 0.5327], ["O", 0.3445, 0.963, 0.8692], ["O", 0.3949, 0.6538, 0.014], ["Ti", 0.841, 0.2842, 0.4491], ["Ti", 0.4094, 0.7955, 0.4916], ["Ti", 0.8271, 0.192, 0.7033], ["O", 0.5388, 0.273, 0.2051], ["Ti", 0.107, 0.0945, 0.571], ["O", 0.5493, 0.4505, 0.6902], ["Zr", 0.01, 0.0832, 0.889], ["O", 0.9671, 0.2304, 0.5687], ["Ti", 0.8495, 0.4941, 0.2646], ["O", 0.7417, 0.7589, 0.9238], ["O", 0.5011, 0.473, 0.4266], ["O", 0.9821, 0.5943, 0.8914], ["O", 0.0945, 0.848, 0.2621], ["O", 0.0133, 0.2296, 0.0314], ["O", 0.5906, 0.1598, 0.43], ["O", 0.7072, 0.3693, 0.3629], ["O", 0.6771, 0.2399, 0.7723], ["O", 0.5878, 0.739, 0.4628], ["Ti", 0.7636, 0.7245, 0.0818], ["O", 0.7215, 0.2213, 0.0424], ["O", 0.3206, 0.3881, 0.0287], ["O", 0.4079, 0.2953, 0.8129], ["O", 0.2419, 0.6247, 0.2249], ["O", 0.6203, 0.942, 0.8337], ["O", 0.7535, 0.6063, 0.3535], ["Ti", 0.2424, 0.2975, 0.7961], ["Ti", 0.1398, 0.5255, 0.2931], ["Ti", 0.2272, 0.2571, 0.3051], ["Ti", 0.0625, 0.7321, 0.8684], ["O", 0.1873, 0.2498, 0.6489], ["O", 0.7612, 0.5534, 0.1103], ["O", 0.2725, 0.0531, 0.5421], ["Ti", 0.4731, 0.9532, 0.7664], ["O", 0.8018, 0.4424, 0.8592], ["Ti", 0.5834, 0.1488, 0.1117], ["Ti", 0.4421, 0.4942, 0.0416], ["O", 0.4657, 0.9522, 0.4242], ["O", 0.7724, 0.3497, 0.5975], ["O", 0.1597, 0.746, 0.006], ["O", 0.4499, 0.2912, 0.5549], ["O", 0.8838, 0.0389, 0.0327], ["O", 0.2407, 0.175, 0.1447], ["O", 0.8403, 0.0482, 0.7862], ["Ti", 0.7196, 0.4675, 0.6984], ["Ti", 0.4165, 0.1019, 0.4947], ["O", 0.3754, 0.2025, 0.3605], ["O", 0.4883, 0.0936, 0.666], ["O", 0.2074, 0.1754, 0.9034], ["Ti", 0.9821, 0.4389, 0.8263], ["O", 0.7522, 0.5988, 0.6178], ["O", 0.1233, 0.2088, 0.4153], ["O", 0.9961, 0.0716, 0.2253], ["O", 0.9492, 0.3974, 0.397], ["Ti", 0.3015, 0.0316, 0.0154], ["Zr", 0.57, 0.6143, 0.3162], ["O", 0.2311, 0.7861, 0.4921], ["O", 0.137, 0.3965, 0.8858], ["O", 0.1495, 0.7018, 0.7258], ["O", 0.9257, 0.7544, 0.467], ["O", 0.2593, 0.4659, 0.6411], ["O", 0.4363, 0.7562, 0.3075], ["Ti", 0.5252, 0.2549, 0.7109], ["O", 0.9569, 0.8593, 0.8563], ["O", 0.0031, 0.4631, 0.6702], ["Ti", 0.7816, 0.8827, 0.8078], ["O", 0.0812, 0.0437, 0.7221], ["Ti", 0.5737, 0.8755, 0.302], ["O", 0.1132, 0.5759, 0.4688], ["O", 0.4545, 0.1126, 0.0219], ["O", 0.7694, 0.8309, 0.6529], ["O", 0.443, 0.8441, 0.6473], ["O", 0.1374, 0.3796, 0.1937], ["Ti", 0.7266, 0.0626, 0.4028], ["Ti", 0.8937, 0.1748, 0.1347], ["Ti", 0.5497, 0.3115, 0.3659], ["Ti", 0.1766, 0.2989, 0.0511], ["O", 0.8879, 0.8121, 0.1297], ["Ti", 0.2126, 0.6344, 0.5918], ["O", 0.3339, 0.9033, 0.1153], ["O", 0.5854, 0.434, 0.9758], ["O", 0.8551, 0.3596, 0.153], ["O", 0.9447, 0.2547, 0.8069], ["O", 0.6146, 0.0211, 0.2242], ["Ti", 0.0707, 0.8282, 0.4233], ["O", 0.1203, 0.9883, 0.0169], ["Ti", 0.0092, 0.936, 0.1372], ["O", 0.8178, 0.1702, 0.3146]]}, "run_times": ["r²SCAN and HSE06 on the channel's crystal in our DFT code (8 atoms): 26 s on 16 vCPUs (Intel Xeon).", "melt and quench of the insulator on the channel with PET-MAD, 10 runs (221 atoms): 672 to 1,486 s each on 16 vCPUs (AMD EPYC, Intel Xeon).", "r²SCAN relaxation of the stack in our DFT code, 10 runs (221 atoms): 139 to 474 s each on 16 vCPUs (AMD EPYC, Intel Xeon).", "melt, quench and vibrations of the glass with PET-MAD, on its energy's gradient, 6 runs (102 atoms): 3,658 to 3,861 s each on 4 vCPUs (AMD EPYC).", "r²SCAN relaxation of the glass in our DFT code, 6 runs (102 atoms): 208 to 464 s each on 16 vCPUs (AMD EPYC, Intel Xeon).", "levels of the glass in our DFT code, once with HSE06 and twice with dielectric-dependent PBE0, 6 runs (102 atoms): 257 to 1,268 s each on 16 vCPUs (AMD EPYC, Intel Xeon)."]}